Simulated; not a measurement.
{"formula": "SrLaIr4", "space_group": "F-43m", "property": "relaxed structure and formation energy", "method": {"name": "r²SCAN", "program": "dft", "known_error": "On alloys and other crystals with few anions or none in our tests, it missed measured formation enthalpies by 0.05 eV per atom and volumes by 1.5% on average. Its competing phases and elements may have used one too. Put on one zero, their energies agreed within 0.13 meV per atom in nine of ten, but about one magnetic run in fifty ended in another state."}, "notes": ["A learned potential took the relaxation's first steps, and DFT finished it. No distortion of lower symmetry was looked for, except any that an order of spins or orbitals brings, so the crystal may be unstable against one.", "The values with spin–orbit coupling rest on a further run, with no atom moved and the spins started along c. All the others leave it out.", "The hull is built from a list of measured and predicted phases of these elements, in the same method. Most of those were relaxed by a learned potential and then loosely by DFT, which in a few left the potential's cell as it was.", "In our tests the cohesive energies of 22 transition metals missed by 0.4 eV per atom on average, and a compound carries its elements' errors in proportion.", "The states at the Fermi level are averaged over about 0.1 eV.", "Our list of phases has no other structure of this formula, so none was compared."], "caution": "Some of these results are doubtful; see the notes after them.", "values": {"formation_energy_eV_per_atom": -0.563, "energy_above_hull_meV_per_atom": 17, "cohesive_energy_eV_per_atom": 6.27, "band_gap_eV": 0.0, "states_at_fermi_level_per_eV_per_atom": 1.05, "unenhanced_sommerfeld_coefficient_mJ_per_K2_per_mol_of_atoms": 2.47, "density_g_per_cm3": 14.47, "volume_Å3_per_atom": 19.03, "magnetic_order": "ferromagnetic", "kind_of_order_is_decided_in_this_method": false, "net_moment_μB_per_formula_unit": 0.26, "formation_energy_with_spin_orbit_eV_per_atom": -0.563, "band_gap_with_spin_orbit_eV": 0.0, "dimensions_of_bonding": 3, "is_polar": false, "nearest_neighbours_Å": {"Ir–Ir": 2.72, "La–Ir": 3.19, "Sr–Ir": 3.19}, "neighbours": {"Sr": "12 Ir at 3.19 Å and 4 La at 3.33 Å", "La": "12 Ir at 3.19 Å and 4 Sr at 3.33 Å", "Ir": "6 Ir at 2.72 Å, 3 Sr at 3.19 Å and 3 La at 3.19 Å [icosahedron]"}, "lowest_mixture_of_other_formulas": [{"formula": "LaIr2", "space_group": "Fd-3m", "share_of_atoms": 0.5, "formation_energy_eV_per_atom": -0.781, "structure_is_from": "the Materials Project"}, {"formula": "SrIr2", "space_group": "P4_132", "share_of_atoms": 0.5, "formation_energy_eV_per_atom": -0.379, "structure_is_from": "our own calculations"}], "energy_above_that_mixture_meV_per_atom": 17}, "structure": {"cell": {"a": 7.701}, "sites": [["Sr", "4a", 0, 0, 0], ["La", "4c", 0.25, 0.25, 0.25], ["Ir", "16e", 0.6251, 0.6251, 0.6251]], "relaxed_in": "r²SCAN", "before_relaxation": {"source": "a calculated one from the Alexandria database", "space_group": "F-43m", "cell": {"a": 7.745}, "sites": [["Sr", "4a", 0, 0, 0], ["La", "4c", 0.25, 0.25, 0.25], ["Ir", "16e", 0.625, 0.625, 0.625]]}}, "notes_on_the_results": {"notes": ["The formation energy is relative to fcc Sr (ferromagnetic in r²SCAN, unlike the real metal; the moments lower it by about 8 meV per atom), double hcp La and fcc Ir.", "The relaxed crystal is itself among the listed phases, one from Alexandria.", "The magnetic order is undecided, since the lowest states are too close to rank with confidence. DFT often gives a metal weak moments that the real one lacks, so this one's may not be real.", "Its states at the Fermi level have no value with spin–orbit coupling, since the ground state and the further runs with it and without it don't all have the same net moment, which may or may not be the coupling's doing.", "The moments vanish in a run with spin–orbit coupling, so the magnetic order that is given may exist only without it."]}, "run_times": {"relaxation_and_ground_state": ["The learned potential PET-MAD, first guess at the structure, which DFT may not use (6 atoms): 8 s on 4 vCPUs (Intel Xeon).", "r²SCAN single point, 10 runs: from 6 s (6 atoms, 7×7×7 k-mesh, light settings) to 32 s (12 atoms, 216 k-points, spin-polarised, light settings) on 4 vCPUs (AMD EPYC), summing to 2.9 min.", "r²SCAN single point (12 atoms, 216 k-points, spin-polarised, light settings): 16 s on 16 vCPUs (AMD EPYC).", "r²SCAN relaxation (6 atoms, 7×7×7 k-mesh, spin-polarised, 4 steps): 20 s on 4 vCPUs (AMD EPYC).", "r²SCAN single point with band energies (6 atoms, 9×9×9 k-mesh, bands at 72 k-points, spin-polarised): 27 s on 4 vCPUs (AMD EPYC).", "r²SCAN single point with density of states (6 atoms, 6×6×6 k-mesh, 12×12×12 k-mesh for the density of states, spin-polarised): 22 s on 4 vCPUs (AMD EPYC).", "r²SCAN+SOC single point with density of states (6 atoms, 6×6×6 k-mesh, 12×12×12 k-mesh for the density of states): 91 s on 16 vCPUs (AMD EPYC).", "Together these used 45 vCPU-minutes."]}}